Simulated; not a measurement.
{"material": "A free film of polar orthorhombic (Pca2₁) Hf0.5Zr0.5O2 with (111) faces, 6 layers of cations thick, at its crystal's own lattice, with 1 × (OH⁻ added on the polarisation's positive face and H⁺ added on its negative one) in the cell, doped with 1 × (2 Y for Hf and 1 O vacancy) in the cell", "series": ["A free film of Hf0.5Zr0.5O2, 6 layers of cations thick, with 4 in each, at its crystal's own lattice, doped with 1 × (2 Y for Hf and 1 O vacancy) in the cell. What changes is the phase and its face.", "A free film of a compound in the phase polar orthorhombic (Pca2₁) with (111) faces, 6 layers of cations thick, at its crystal's own lattice, with 1 × (OH⁻ added on the polarisation's positive face and H⁺ added on its negative one) in the cell, doped with 1 × (2 Y for the host's cation and 1 O vacancy) in the cell. What changes is the compound.", "A free film of polar orthorhombic (Pca2₁) Hf0.5Zr0.5O2 with (111) faces, 6 layers of cations thick, at its crystal's own lattice, with 1 × (OH⁻ added on the polarisation's positive face and H⁺ added on its negative one) in the cell, doped with 1 × (a dopant's neutral group) in the cell. What changes is the dopant."], "method": "Plane-wave PAW DFT in VASP 6.6.1, with static nuclei and a 600 eV cutoff, on a neutral periodic film of Zr12Hf10Y2O48H2 with 14 Å of vacuum and a dipole correction. It was cut from the crystal's r²SCAN+rVV10 structure (indexed on a cell of 5.248, 5.039 and 5.061 Å at 90.0°, 90.2° and 90.0°), with a face of 7.142 × 7.275 Å at 60.9°. Hf and Zr fill alternate planes, which cross the film. Energies are on a 1×2 k-mesh that is shifted off Γ. Levels are on a 2×2 one with Γ, which can miss a band's edge, and so are HSE06's energies, as differences from r²SCAN+rVV10's. One-shot HSE06 is HSE06's energy and levels on r²SCAN+rVV10's orbitals, without self-consistency. There is no vibrational energy, substrate or electrode. The cell has 24 cation sites, 4 in each layer, so the dopants aren't dilute. At each depth the learned potential PET-MAD, with an electrostatic term of ours, searched their sites and surroundings, from the undoped film's r²SCAN+rVV10 structure. The dopants stay in the named layers of cations, or for an anion beside them, and anything that only balances their charge may lie about a layer further. The middle is only 2 layers under a face's, so it isn't the bulk. It is both central layers, which dopants may share, so the sign of the vacuum's step there can depend on which the search took. The faces' water and hydroxyls start as in the undoped film. Their protons may move, and their O may be replaced or taken, but they weren't otherwise searched again. A vacancy is the undoped film's site that ends empty, so one at an adsorbed water's or hydroxyl's place means that this has filled the vacancy in the lattice. A dopant may also take a Zr's place, and that Zr then takes a nearby Hf's in its layer. r²SCAN+rVV10 relaxed the lowest few, with every atom free and steps from PET-MAD, and the other functionals' values are single points on the lowest that keeps the phase, or failing that the lowest. For the solution energy the undoped film takes up 2 cations of bixbyite Y2O3 and gives off 2 cations of monoclinic HfO2. By our own mark, a doped film keeps its phase if the bonds of the half of its cations that lie furthest from the dopants are, as vectors, within 0.16 Å of the undoped film's on average.", "known_errors": ["r²SCAN+rVV10's segregation energies, against 4 estimated from annealed surfaces (Y in ZrO2 and Al2O3, Ca in MgO and Mg in Al2O3): 143% off on average (our mark is 50%), and 3 are too large in size; 4 of 4 have the right sign. This missed our marks. Their trends across dopants, and the solution energies, are unchecked.", "The crystals' ionisation energies in HSE06, one-shot or self-consistent, against 9 from photoemission on oxides and GaN: 7% off on average (our mark is 10%), and 3 are too large in size; the changes between them are 71% off (mark 50%), and 24 of 27 go the right way. This missed our marks.", "A search with twice the effort, from another seed, found a lower form, by over 0.05 eV a cell, in 3 of 35 of the dopants' depths that keep their phase. The largest gain was 1.05 eV a cell, or 70% of their mean solution energy.", "With hydrogen on the faces, the levels depend on which of several nearly tied arrangements is lowest. In 33 of our first 94 watered films with several forms, those within 0.1 eV of each other differed by over 0.5 eV in the vacuum's step, and by up to 1.9 eV, or 30% of an ionisation energy.", "In PBEsol, Quantum ESPRESSO's energies for each area differ from VASP's by 1.1% on average, in 82 of our bare films.", "On average over the 306 of our bare Hf0.5Zr0.5O2 films that had both, one-shot HSE06 differs from self-consistent HSE06 by 0.2% in the energy for each area, +0.05 eV (+0.6%) in the ionisation energy and +0.13 eV (+2.4%) in the gap.", "A dopant's own empty level may be further off. One-shot gaps are wider than self-consistent ones by 10% in TiO2, 32% in CeO2, and within 5% of them in our other compounds that had both.", "A doped film often has several nearly tied forms, and which is lowest can change the vacuum's step by 1 eV, or as much as its whole size."], "doubts": ["Some of these results are doubtful; see the notes after them."], "thickness_at_the_crystal's_density_nm": 1.77, "the_polarisation's_positive_face": "bottom", "segregation_energy_eV_per_Y": {"about": "The film's energy with the dopants there, over that with them in its middle.", "in the top layer": {"r²SCAN+rVV10": -0.805, "r²SCAN": -0.751, "PBEsol": -0.686, "LDA": -0.691, "one-shot HSE06": -0.716, "methods_agree_on_the_sign": "yes"}, "in the bottom layer": {"r²SCAN+rVV10": -1.177, "r²SCAN": -1.136, "PBEsol": -1.048, "LDA": -1.069, "one-shot HSE06": -1.154, "methods_agree_on_the_sign": "yes"}}, "about_the_edges": "Against the vacuum beside each face. The film's own edges are its last filled and first empty levels, wherever in the film they lie.", "the_undoped_film's_own_edges_eV": {"r²SCAN+rVV10": {"top": {"ionisation_energy": 5.94, "electron_affinity": 1.89}, "bottom": {"ionisation_energy": 6.58, "electron_affinity": 2.53}, "gap": 4.06}, "one-shot HSE06": {"top": {"ionisation_energy": 6.71, "electron_affinity": 1.41}, "bottom": {"ionisation_energy": 7.35, "electron_affinity": 2.05}, "gap": 5.3}}, "about_the_sites": "Coordinations are Hoppe's effective ones, with their weighted bond lengths, and charges are Bader's. A vacancy's place is the undoped film's O site that is left over when the others are paired with the doped film's anions. Those often move so that two or more sites share the vacancy, and another of them, a few Å away, could then as well have been given.", "with_the_dopants": {"in the top layer": {"search": "PET-MAD relaxed 1278 starts, of which 0 left the phase, and r²SCAN+rVV10 relaxed 3. Of PET-MAD's starts, 5 came from the forms that like dopants or hosts take. The others ended +0.01 and +0.03 eV from this one.", "r²SCAN+rVV10_change_in_the_bonds_far_from_them_A": 0.0, "that_change_in_each_layer_from_the_top_A": [0.65, 0.11, 0.02, 0.01, 0.0, 0.0], "solution_energy_eV_per_Y": {"r²SCAN+rVV10": -0.5, "r²SCAN": -0.455, "PBEsol": -0.447, "LDA": -0.523, "one-shot HSE06": -0.457, "methods_agree_on_the_sign": "yes"}, "change_from_the_undoped_film_in_the_top's_vacuum_over_the_bottom's_eV": {"r²SCAN+rVV10": -0.91, "r²SCAN": -0.92, "PBEsol": -0.86, "LDA": -0.87}, "the_film's_own_edges_eV": {"r²SCAN+rVV10": {"top": {"ionisation_energy": 5.02, "electron_affinity": 1.12}, "bottom": {"ionisation_energy": 6.58, "electron_affinity": 2.68}, "gap": 3.9}, "one-shot HSE06": {"top": {"ionisation_energy": 5.79, "electron_affinity": 0.97}, "bottom": {"ionisation_energy": 7.35, "electron_affinity": 2.52}, "gap": 4.82}}, "r²SCAN+rVV10_sites": [{"what": "Y", "depth_under_the_top_layer_A": 0.08, "coordination": 6.1, "bond_A": 2.303, "bader_charge_e": 2.25}, {"what": "Y", "depth_under_the_top_layer_A": -0.11, "distances_to_those_before_A": [3.54], "coordination": 5.5, "bond_A": 2.243, "bader_charge_e": 2.22}, {"what": "O vacancy", "depth_under_the_top_layer_A": -0.2, "distances_to_those_before_A": [3.85, 1.86]}]}, "in the middle": {"search": "PET-MAD relaxed 1069 starts, of which 144 left the phase, and r²SCAN+rVV10 relaxed 5. Of PET-MAD's starts, 6 came from the forms that like dopants or hosts take. The others ended -0.54 (out of the phase), -0.54 (out of the phase), -0.16 (out of the phase) and +0.11 eV from this one.", "r²SCAN+rVV10_change_in_the_bonds_far_from_them_A": 0.12, "that_change_in_each_layer_from_the_top_A": [0.07, 0.19, 0.47, 0.62, 0.14, 0.03], "solution_energy_eV_per_Y": {"r²SCAN+rVV10": 0.304, "r²SCAN": 0.296, "PBEsol": 0.239, "LDA": 0.168, "one-shot HSE06": 0.259, "methods_agree_on_the_sign": "yes"}, "change_from_the_undoped_film_in_the_top's_vacuum_over_the_bottom's_eV": {"r²SCAN+rVV10": -0.42, "r²SCAN": -0.41, "PBEsol": -0.39, "LDA": -0.4}, "the_film's_own_edges_eV": {"r²SCAN+rVV10": {"top": {"ionisation_energy": 5.52, "electron_affinity": 1.8}, "bottom": {"ionisation_energy": 6.58, "electron_affinity": 2.86}, "gap": 3.72}, "one-shot HSE06": {"top": {"ionisation_energy": 6.29, "electron_affinity": 1.33}, "bottom": {"ionisation_energy": 7.35, "electron_affinity": 2.38}, "gap": 4.96}}, "r²SCAN+rVV10_sites": [{"what": "Y", "depth_under_the_top_layer_A": 8.95, "coordination": 7.5, "bond_A": 2.333, "bader_charge_e": 2.26}, {"what": "Y", "depth_under_the_top_layer_A": 5.96, "distances_to_those_before_A": [3.64], "coordination": 7.7, "bond_A": 2.332, "bader_charge_e": 2.26}, {"what": "O vacancy", "depth_under_the_top_layer_A": 8.7, "distances_to_those_before_A": [4.15, 3.45]}]}, "in the bottom layer": {"search": "PET-MAD relaxed 1197 starts, of which 0 left the phase, and r²SCAN+rVV10 relaxed 3. Of PET-MAD's starts, 3 came from the forms that like dopants or hosts take. The others ended +0.04 and +0.06 eV from this one.", "r²SCAN+rVV10_change_in_the_bonds_far_from_them_A": 0.0, "that_change_in_each_layer_from_the_top_A": [0.0, 0.0, 0.01, 0.03, 0.1, 0.51], "solution_energy_eV_per_Y": {"r²SCAN+rVV10": -0.873, "r²SCAN": -0.84, "PBEsol": -0.809, "LDA": -0.901, "one-shot HSE06": -0.895, "methods_agree_on_the_sign": "yes"}, "change_from_the_undoped_film_in_the_top's_vacuum_over_the_bottom's_eV": {"r²SCAN+rVV10": 0.91, "r²SCAN": 0.91, "PBEsol": 0.89, "LDA": 0.91}, "the_film's_own_edges_eV": {"r²SCAN+rVV10": {"top": {"ionisation_energy": 6.28, "electron_affinity": 1.88}, "bottom": {"ionisation_energy": 6.01, "electron_affinity": 1.61}, "gap": 4.4}, "one-shot HSE06": {"top": {"ionisation_energy": 7.03, "electron_affinity": 1.41}, "bottom": {"ionisation_energy": 6.76, "electron_affinity": 1.13}, "gap": 5.62}}, "r²SCAN+rVV10_sites": [{"what": "Y", "depth_under_the_top_layer_A": 14.79, "coordination": 6.2, "bond_A": 2.299, "bader_charge_e": 2.25}, {"what": "Y", "depth_under_the_top_layer_A": 14.85, "distances_to_those_before_A": [3.51], "coordination": 5.9, "bond_A": 2.297, "bader_charge_e": 2.25}, {"what": "O vacancy", "depth_under_the_top_layer_A": 16.12, "distances_to_those_before_A": [3.61, 3.48]}]}}, "r²SCAN+rVV10_structure_with_the_dopants_in_the_bottom_layer": {"cell_A": [[7.142, 0.0, 0.0], [3.541, 6.355, 0.0], [0.0, 0.0, 33.1]], "fractional_positions": {"H": "0.6266 0.6357 0.7892; 0.1486 0.9644 0.2108", "O": "0.5841 0.5895 0.7655; 0.0772 0.2945 0.7546; 0.6496 0.1856 0.7481; 0.1366 0.6577 0.7461; 0.4790 0.9673 0.7330; 0.0124 0.0084 0.7097; 0.4728 0.5054 0.6994; 0.8464 0.5966 0.6976; 0.2700 0.2783 0.6744; 0.7393 0.9763 0.6651; 0.3282 0.8668 0.6618; 0.8165 0.3156 0.6579; 0.1400 0.6634 0.6422; 0.6721 0.6849 0.6204; 0.1352 0.1841 0.6112; 0.5166 0.2744 0.6079; 0.9244 0.9617 0.5848; 0.3924 0.6673 0.5768; 0.9888 0.5495 0.5734; 0.4761 0.9998 0.5685; 0.7993 0.3462 0.5532; 0.3335 0.3670 0.5316; 0.7934 0.8640 0.5215; 0.1717 0.9621 0.5188; 0.5805 0.6434 0.4962; 0.0515 0.3518 0.4879; 0.6501 0.2307 0.4843; 0.1355 0.6839 0.4795; 0.4601 0.0292 0.4638; 0.9926 0.0511 0.4421; 0.4526 0.5475 0.4326; 0.8302 0.6441 0.4303; 0.2451 0.3287 0.4077; 0.7167 0.0270 0.3972; 0.3097 0.9127 0.3948; 0.7933 0.3655 0.3906; 0.1172 0.7149 0.3741; 0.6520 0.7276 0.3526; 0.1148 0.2307 0.3458; 0.4921 0.3244 0.3412; 0.9357 0.0239 0.3130; 0.9748 0.5849 0.3094; 0.3804 0.6975 0.3065; 0.4563 0.0394 0.3013; 0.7641 0.4282 0.2637; 0.2767 0.4308 0.2543; 0.7944 0.8682 0.2523; 0.1747 0.9527 0.2394", "Hf": "0.3238 0.3212 0.7316; 0.3269 0.7936 0.7245; 0.0058 0.9986 0.6414; 0.9893 0.4873 0.6398; 0.6658 0.6780 0.5527; 0.6540 0.1656 0.5492; 0.3257 0.3624 0.4643; 0.3125 0.8504 0.4602; 0.9860 0.0450 0.3732; 0.9755 0.5288 0.3729", "Zr": "0.8163 0.3399 0.7249; 0.8126 0.8698 0.7235; 0.4853 0.5354 0.6361; 0.4720 0.0279 0.6325; 0.1415 0.2227 0.5470; 0.1322 0.7108 0.5440; 0.8028 0.9060 0.4575; 0.7910 0.3935 0.4550; 0.4580 0.5860 0.3685; 0.4501 0.0772 0.3653; 0.6609 0.7220 0.2874; 0.1117 0.7342 0.2756", "Y": "0.1142 0.2473 0.2792; 0.6180 0.2222 0.2776"}}, "notes_on_the_results": {"doubts": ["With the host's own atoms put back, the film with the dopants in the top layer relaxes in PET-MAD to 0.31 eV over the undoped film, so its values probably include a lasting rearrangement of the host or its protons.", "The film with the dopants in the middle is only metastable. Another, in which the bonds far from them change by 0.29 Å, lies 0.54 eV a cell lower in r²SCAN+rVV10. No barrier towards the lower film was calculated, so this one may only rest on a shoulder on the way there.", "With the host's own atoms put back, the film with the dopants in the bottom layer relaxes in PET-MAD to 0.52 eV over the undoped film, so its values probably include a lasting rearrangement of the host or its protons.", "The undoped film may have such a lower form too, whether or not its own record has found one, so this doesn't show that the dopants cause it."]}, "run_times": ["a crystal's r²SCAN+rVV10 relaxation in VASP, with steps from PET-MAD, 2 runs (12 atoms): 281 to 473 s each on 16 vCPUs (AMD EPYC, Intel Xeon).", "a search of the faces with the learned potential PET-MAD, 4 runs (72 to 75 atoms): 229 to 532 s each on 16 vCPUs (AMD EPYC, Intel Xeon).", "a film's r²SCAN+rVV10 relaxation in VASP, with steps from PET-MAD, 17 runs (74 to 75 atoms): 620 to 2,388 s each on 16 vCPUs (AMD EPYC, Intel Xeon).", "a search of the dopants' sites with the learned potential PET-MAD, 16 runs (74 atoms): 295 to 1,166 s each on 32 vCPUs (AMD EPYC, Intel Xeon).", "a search of the dopants' sites with the learned potential PET-MAD, 4 runs (74 atoms): 32 to 194 s each on 8 vCPUs (AMD EPYC, Intel Xeon).", "a film's single points in VASP, in r²SCAN+rVV10, r²SCAN, PBEsol and the LDA, with Bader's charges by critic2, 4 runs (74 to 75 atoms): 1,317 to 2,163 s each on 16 vCPUs (AMD EPYC, Intel Xeon).", "a film's one-shot HSE06 single point in VASP, after one in r²SCAN+rVV10, 4 runs (74 to 75 atoms): 958 to 1,497 s each on 32 vCPUs (AMD EPYC, Intel Xeon).", "a crystal's single points in VASP, in r²SCAN+rVV10, r²SCAN, PBEsol and the LDA, with Bader's charges by critic2 (12 atoms): 248 s on 8 vCPUs (AMD EPYC).", "a crystal's one-shot HSE06 single point in VASP, after one in r²SCAN+rVV10, 2 runs (12 atoms): 135 to 248 s each on 8 vCPUs (AMD EPYC).", "a crystal's r²SCAN+rVV10 relaxation in VASP, with steps from PET-MAD (40 atoms): 1,171 s on 32 vCPUs (AMD EPYC).", "a crystal's single points in VASP, in r²SCAN+rVV10, r²SCAN, PBEsol and the LDA, with Bader's charges by critic2 (40 atoms): 1,337 s on 32 vCPUs (AMD EPYC).", "a crystal's one-shot HSE06 single point in VASP, after one in r²SCAN+rVV10 (40 atoms): 751 s on 16 vCPUs (AMD EPYC).", "a crystal's single points in VASP, in r²SCAN+rVV10, r²SCAN, PBEsol and the LDA, with Bader's charges by critic2 (12 atoms): 176 s on 16 vCPUs (AMD EPYC)."]}